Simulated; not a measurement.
{"formula": "Sr2AuP", "space_group": "R-3m", "property": "refractive index and optical absorption", "method": {"name": "r²SCAN+rVV10 by independent particles, moved to HSE06's gap, without excitons, local fields, phonons or spin–orbit coupling", "program": "dft", "known_error": "In our tests on 54 crystals with direct gaps over 1.2 eV, it missed the refractive index measured below the gap by 3% on average, while Abbe numbers were about a quarter too high, and absorption near the edge was often only half the measured."}, "notes": ["If p, d or f levels of Au form a band edge, spin–orbit coupling mixes them, which can brighten a weak or forbidden transition, though not one that parity forbids.", "Coordinates of k are in the reciprocal axes of the conventional cell."], "caution": "Some of these results are doubtful; see the notes after them.", "structure": {"cell": {"a": 4.504, "c": 21.026}, "sites": [["Sr", "6c", 0, 0, 0.2391], ["Au", "3a", 0, 0, 0], ["P", "3b", 0, 0, 0.5]], "relaxed_in": "r²SCAN+rVV10", "starting_structure": "a calculated one from the Alexandria database"}, "values": {"refractive_index_at_long_wavelengths": 3.06, "electronic_permittivity": 9.39, "refractive_index_at_589_nm": 3.54, "refractive_index_at_589_nm_by_polarisation": {"across c": 3.5, "along c": 3.69}, "birefringence_at_long_wavelengths": 0.441, "birefringence_at_589_nm": 0.189, "abbe_number": null, "onset_of_direct_absorption_at_1_per_μm_eV": 1.05, "onset_above_band_gap_eV": 0.22, "onset_of_direct_absorption_at_10_per_μm_eV": 1.77, "direct_absorption_at_589_nm_per_μm": 16, "efficiency_of_an_ideal_solar_cell_0.5_μm_thick_by_direct_absorption_percent": 23.7}, "ground_state": {"method": "r²SCAN+rVV10", "program": "dft", "energy_above_hull_meV_per_atom": 94, "magnetic_order": "none"}, "notes_on_the_results": {"notes": ["Every transition is moved up by 0.34 eV, which makes the least direct gap 0.96 eV, as in HSE06. The band gap in HSE06 is 0.83 eV, and without phonons nothing is absorbed between the two.", "The transition across r²SCAN+rVV10's least direct gap, at the zone-boundary point k = (0.5, 0, 0.5), is weak: its Kane energy 2|p|²/m is 0.21 eV, as a mean over polarisations (0.32 across c and 0.00 along c). The first transition at that point whose mean Kane energy is 1 eV or more lies 2.23 eV higher.", "The polarisations' onsets lie close together: their spread, from where one reaches 1 per μm to where all do, is 0.05 eV.", "Up to 8 eV, the mean ε₂, smoothed by 0.1 eV, has peaks of 12 at 2.8 eV and 5.8 at 7.2 eV.", "Light of 589 nm lies above the direct gap, so the index there is the real part of a complex one, which we haven't tested and which can change fast with the wavelength. The mean index rises by 0.1994 from 656 to 486 nm, for an Abbe number of 12.7, which doesn't count, since the crystal absorbs at or near those wavelengths.", "Sunlight (AM1.5G) offers 52.7 mA/cm² above the band gap of 0.83 eV, of which a film 500 nm thick on a mirror, with no reflection at its front, absorbs 47.1 by direct transitions. With only the radiative loss of a perfect absorber with that gap, a film's efficiency would be 23.7%.", "Spin–orbit coupling, which is left out, narrows the least direct gap by 0.07 eV, and may move the onsets by as much.", "The onsets share the error of HSE06's gap. In our tests on 27 semiconductors to which it gave under 1 eV, HSE06 missed the measured gap by 0.2 eV on average.", "The remaining notes are on the crystal's structure and ground state.", "Another structure of this formula, one from Alexandria in space group P2_1/m, lies 57 meV per atom below the crystal.", "At its size, the gap in r²SCAN+rVV10 is typically 20 to 40% too narrow, by our tests, and can be under half the real one."]}, "run_times": {"this_property": ["HSE06 single point with band energies (4 atoms, 108 k-points, bands at 2 k-points): 28 s on 16 vCPUs (Intel Xeon).", "r²SCAN+rVV10 single point with independent-particle optics (4 atoms, 256 k-points, 55 bands, k·p interpolation between the k-points): 22 s on 4 vCPUs (Intel Xeon).", "r²SCAN+rVV10 single point with independent-particle optics (4 atoms, 256 k-points, 1 k-point for the optics, 18 empty bands): 12 s on 4 vCPUs (Intel Xeon).", "Together these used 9.7 vCPU-minutes."]}}